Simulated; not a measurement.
{"formula": "Y2PdIn3", "space_group": "Pmm2", "property": "electric field gradients and quadrupole couplings", "method": {"name": "r²SCAN", "program": "our DFT code", "known_error": "In our tests on 74 crystals, none a known magnet or with a U, 83 quadrupole couplings lay typically 10% from the measured ones, but small ones can be far off, and in four salts with nearly degenerate d orbitals Fe's Mössbauer splittings were mostly 1.6 to 3 times too large."}, "notes": ["The gradients are for atoms at rest. Vzz is the tensor's principal value of largest size. A coupling is the size of eQVzz/h, for the isotope's tabulated quadrupole moment Q (Stone, IAEA, INDC(NDS)-0833, 2021). A site's number counts its element's sites in the structure's order.", "Spin–orbit coupling is left out, which can move the gradients at and beside In. In our tests it moved some heavy elements' by next to nothing, and Bi's in Bi₂Se₃ by over half.", "The gradient at Pd is what is left of large parts that cancel. In our repeats of gradients over 0.3 × 10²¹ V/m² that passed our other checks, our DFT code's and VASP's sizes differed by over a quarter at 3 of 36 sites of Pd and 12 of 55 of Pt.", "The gradients are those of the magnetic state, whose order, uneven filling of the orbitals or slight distortion can give a site a gradient or an asymmetry that the structure's symmetry forbids. Where it makes a site's atoms differ, the largest is given. An NQR line leaves out the hyperfine field of that order, which would split it."], "caution": "Some of these results are doubtful; see the notes after them.", "structure": {"cell": {"a": 3.612, "b": 4.789, "c": 8.3}, "sites": [["Y", "1a", 0, 0, 0], ["Y", "1b", 0, 0.5, 0.4598], ["Pd", "1c", 0.5, 0, 0.3041], ["In", "1c", 0.5, 0, 0.6283], ["In", "1d", 0.5, 0.5, 0.151], ["In", "1d", 0.5, 0.5, 0.8102]], "relaxed_in": "r²SCAN", "starting_structure": "a calculated one from the Alexandria database"}, "values": {"sites": {"Y1": {"Vzz_1e21_V_per_m2": -3.98, "asymmetry": 0.32}, "Y2": {"Vzz_1e21_V_per_m2": -3.0, "asymmetry": 0.94}, "Pd": {"Vzz_1e21_V_per_m2": 12.2, "asymmetry": 0.3, "isotope": "105Pd", "quadrupole_coupling_size_MHz": 194, "highest_NQR_line_MHz": 57.3}, "In1": {"Vzz_1e21_V_per_m2": 11.0, "asymmetry": 0.65, "Vzz_axis": "along a", "isotope": "115In", "quadrupole_coupling_size_MHz": 205, "highest_NQR_line_MHz": 33.0}, "In2": {"Vzz_1e21_V_per_m2": -15.3, "asymmetry": 0.84, "Vzz_axis": "along b", "isotope": "115In", "quadrupole_coupling_size_MHz": 285, "highest_NQR_line_MHz": 44.8}, "In3": {"Vzz_1e21_V_per_m2": 9.74, "asymmetry": 0.36, "Vzz_axis": "along a", "isotope": "115In", "quadrupole_coupling_size_MHz": 182, "highest_NQR_line_MHz": 30.0}}}, "ground_state": {"method": "r²SCAN", "program": "our DFT code", "energy_above_hull_meV_per_atom": 80, "magnetic_order": "ferromagnetic", "kind_of_order_is_decided_in_this_method": false}, "notes_on_the_results": {"notes": ["By Löwdin's projections, In1's p orbital along the axis of Vzz holds 0.72 electrons, and the two across it 0.81 each on average; In2's p orbital along the axis of Vzz holds 0.96 electrons, and the two across it 0.76 each on average; In3's p orbital along the axis of Vzz holds 0.72 electrons, and the two across it 0.79 each on average. These counts move charge from anions to cations, so they compare only between sites with like neighbours, and to about 0.03 electron. In our tests such counts followed large changes of a gradient, but not always those of about 10%.", "At Y1, Y2 and Pd, a coarser mesh of k-points may change the gradient by up to a quarter, or by 0.04 × 10²¹ V/m² where it is small.", "Where the asymmetry is near 1, Vzz's sign and axis say little.", "The remaining notes are on the crystal's structure and ground state.", "The magnetic order is undecided, since the lowest states are too close to rank with confidence. DFT often gives a metal weak moments that the real one lacks, so this one's may not be real."]}, "run_times": {"this_property": ["Our DFT code, r²SCAN single point with electric field gradients, 2 runs (6 atoms, spin-polarised): 65 s (1,300 k-points) and 1.7 min (2,688 k-points) on 16 vCPUs (AMD EPYC).", "Our DFT code, r²SCAN single point (6 atoms, 630 k-points, spin-polarised): 4.9 min on 4 vCPUs (Intel Xeon).", "Together these used 64 vCPU-minutes."]}}